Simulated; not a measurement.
{"formula": "CaCoTeO6", "space_group": "C2", "property": "a calculation that gave no result", "of": {"calculation": "the phonons' Boltzmann equation", "settings": {"functional": "r2SCAN+U", "temperature": 300, "grain": 100}}, "method": {"name": "the phonons' Boltzmann equation, for the crystal as relaxed in r²SCAN+U (U = 2.3 eV on Co)", "program": "dft"}, "notes": ["The remaining notes are on the crystal's structure and ground state.", "The crystal's structure is within 0.1 Å of space group P312.", "In our tests on oxides, the gap in r²SCAN with a U missed measured ones by 0.5 eV on average, and was about as often too wide as too narrow.", "r²SCAN+U can choose the wrong magnetic order, or give one to a crystal that really has none.", "With a U, an order of the d orbitals can distort a crystal far more than it really does."], "caution": "Some of these results are doubtful; see the notes after them.", "structure": {"cell": {"a": 5.028, "b": 8.603, "c": 5.085, "beta": 90.57}, "sites": [["Ca", "2a", 0, 0, 0], ["Co", "2b", 0, 0.6699, 0.5], ["Te", "2b", 0, 0.331, 0.5], ["O", "4c", 0.129, 0.5019, 0.7071], ["O", "4c", 0.1795, 0.8087, 0.7086], ["O", "4c", 0.1908, 0.1835, 0.7113]], "relaxed_in": "r²SCAN+U (U = 2.3 eV on Co)", "starting_structure": "a guess, made by putting other elements into a structure that a learned potential had relaxed, and scaling its cell"}, "ground_state": {"method": "r²SCAN+U", "program": "dft", "energy_above_hull_meV_per_atom": 7, "magnetic_order": "ferromagnetic", "kind_of_order_is_decided_in_this_method": false}, "notes_on_the_results": {"notes": ["The conductivity isn't settled, since the fitted force constants miss the cubic forces by 28.0%, where the limit is 25%. That is a failure of the fit, which in a magnet or a metal can come of the electrons changing their state as the atoms move.", "The remaining notes are on the crystal's structure and ground state.", "The crystal's relaxation began in space group P312 with 9 atoms in the primitive cell, and didn't keep that symmetry.", "The magnetic order is undecided, since the lowest states are too close to rank with confidence.", "The gap depends on the order: in r²SCAN+U and on the same k-points, another state, with opposed spins and no net moment, has a gap that is 0.07 eV wider."]}, "run_times": {"this_calculation": ["Drawing of randomly displaced supercells: 2 s on 4 vCPUs (AMD EPYC).", "r²SCAN+U single point, 156 runs (spin-polarised): from 16 s (27 atoms, 24 k-points) to 4.7 min (45 atoms, 30 k-points) on 16 vCPUs (AMD EPYC), summing to 1.9 h.", "r²SCAN+U single point, 6 runs (27 atoms, 16 k-points, spin-polarised): 40 s to 2.4 min each on 4 vCPUs (AMD EPYC), summing to 7.7 min.", "PBEsol+U single point, 4 runs (9 atoms, spin-polarised): from 7 s (45 k-points, light settings) to 13 s (96 k-points) on 4 vCPUs (AMD EPYC), summing to 42 s.", "PBEsol+U search for the lowest filling of the orbitals, 2 runs (9 atoms, 3×3×3 k-mesh, spin-polarised, light settings): 7 to 24 s each on 4 vCPUs (AMD EPYC).", "PBEsol+U relaxation (9 atoms, 96 k-points, spin-polarised, 10 steps): 48 s on 4 vCPUs (AMD EPYC).", "PBEsol+U relaxation (9 atoms, 360 k-points, spin-polarised, 2 steps): 13 s on 16 vCPUs (AMD EPYC).", "PBEsol+U single point with band energies (9 atoms, 360 k-points, bands at 152 k-points, spin-polarised): 21 s on 16 vCPUs (AMD EPYC).", "PBEsol+U single point with band energies (9 atoms, 360 k-points, bands at 26 k-points, spin-polarised): 29 s on 4 vCPUs (AMD EPYC).", "PBEsol+U DFPT permittivity and Born charges with their ground state (9 atoms, 192 k-points, further k-points of its own for the field's response, spin-polarised): 44 s on 16 vCPUs (AMD EPYC).", "phono3py, harmonic phonons, after a fit of force constants to given forces (9 atoms, 1,210 q-points): 76 s on 16 vCPUs (Intel Xeon).", "Together these used 31 vCPU-hours."]}}